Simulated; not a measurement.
{"formula": "Sc5MoRu6", "space_group": "Immm", "property": "plasma frequency and Fermi velocity", "method": {"name": "r²SCAN", "program": "The DFT code and BoltzTraP2 26.3.1", "known_error": "In our tests on 28 metals, its plasma frequencies missed the measured ones by 13% in the median and were mostly too high, most of all in the magnets Fe and FeSn, at 1.7 and 2.6 times the measured."}, "notes": ["BoltzTraP2 interpolated the bands from 3306 irreducible k-points. The sums over the Fermi surface are at 300 K, without spin–orbit coupling. The plasma frequency is Drude's, unscreened. All electrons are taken to have one mean free path λ, which isn't calculated. Correlations that make electrons heavier are left out."], "structure": {"cell": {"a": 4.49, "b": 6.364, "c": 13.42}, "sites": [["Sc", "2a", 0, 0, 0], ["Sc", "4i", 0, 0, 0.3311], ["Sc", "4j", 0.5, 0, 0.1659], ["Mo", "2d", 0.5, 0, 0.5], ["Ru", "4h", 0, 0.2354, 0.5], ["Ru", "8l", 0, 0.2576, 0.1602]], "relaxed_in": "r²SCAN", "starting_structure": "a calculated one from the Alexandria database"}, "values": {"plasma_frequency_eV": 5.2, "rms_fermi_velocity_1e5_m_per_s": 6.18, "resistivity_times_mean_free_path_1e-16_ohm_m2": 12.0, "lowest_plasma_frequency_eV": 4.82, "highest_plasma_frequency_eV": 5.75, "resistivity_times_mean_free_path_along_best_axis_1e-16_ohm_m2": 10.2, "resistivity_times_mean_free_path_along_worst_axis_1e-16_ohm_m2": 13.5}, "ground_state": {"method": "r²SCAN", "program": "dft", "energy_above_hull_meV_per_atom": 0, "magnetic_order": "none"}, "notes_on_the_results": {"notes": ["The plasma frequency is 5.75 eV along b, 4.99 along c and 4.82 along a, with a root mean square of 5.20. On their own k-mesh, these sums have 0.43 states per eV and atom at the Fermi level.", "The resistivity times λ is 10.2 × 10⁻¹⁶ Ω m² along b, 13.0 along c and 13.5 along a, with a harmonic mean of 12.0."]}, "run_times": {"this_property": ["r²SCAN single point with band energies, 12 runs (12 atoms, 240 k-points): from 10 s (bands at 77 k-points) to 41 s (bands at 1,102 k-points) on 16 vCPUs (AMD EPYC), summing to 4.6 min.", "BoltzTraP2, band interpolation and Boltzmann transport, 4 runs (12 atoms, 8 bands): from 6 s (77 irreducible k-points) to 14 s (1,178 irreducible k-points) on 4 vCPUs (AMD EPYC), summing to 33 s.", "BoltzTraP2, band interpolation and Boltzmann transport (12 atoms, 8 bands, 3,306 irreducible k-points): 56 s on 32 vCPUs (AMD EPYC).", "Together these used 1.8 vCPU-hours."]}}